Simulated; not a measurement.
{"formula": "Cs3KAg2F9", "space_group": "P-3m1", "property": "effective masses", "method": {"name": "r²SCAN without spin–orbit coupling or phonons, as the bare bands' conductivity masses, averaged over each edge's carriers at 300 K", "program": "The DFT code and BoltzTraP2 26.3.1"}, "notes": ["A carrier's mass is the harmonic mean over directions.", "The distance to the next band is the least at one k-point, among the states within 0.1 eV of the edge.", "The masses are averaged over magnetic domains.", "The moments are held in their order, which a real crystal may have lost at 300 K. Another order, even of nearly the same energy, can halve or double a heavy mass.", "Values are capped at 50 mₑ. A heavier mass is only rough, and the interpolation's noise can make it far too light.", "The remaining notes are on the crystal's structure and ground state.", "r²SCAN can choose the wrong magnetic order, or give one to a crystal that really has none."], "caution": "Some of these results are doubtful; see the notes after them.", "values": {"electron_mass_mₑ": 5.7, "electron_masses_by_direction_mₑ": {"in the ab plane": 3.9, "along c": "over 50"}, "electron_density_of_states_mass_mₑ": 8.6, "effective_density_of_conduction_states_at_300_K_per_cm3": 6.3e+20, "distance_to_the_next_conduction_band_of_its_spin_eV": 0.01, "hole_mass_mₑ": 5.7, "hole_masses_by_direction_mₑ": {"in the ab plane": 4.9, "along c": 8.4}, "hole_density_of_states_mass_mₑ": 7.4, "effective_density_of_valence_states_at_300_K_per_cm3": 5e+20, "distance_to_the_next_valence_band_of_its_spin_eV": 0.25}, "structure": {"cell": {"a": 6.387, "c": 7.901}, "sites": [["Cs", "1a", 0, 0, 0], ["Cs", "2d", "1/3", "2/3", 0.3434], ["K", "1b", 0, 0, 0.5], ["Ag", "2d", "1/3", "2/3", 0.852], ["F", "3e", 0.5, 0, 0], ["F", "6i", 0.1793, 0.8207, 0.6954]], "relaxed_in": "r²SCAN", "starting_structure": "a calculated one from the Alexandria database"}, "ground_state": {"method": "r²SCAN", "program": "dft", "energy_above_hull_meV_per_atom": 21, "magnetic_order": "antiferromagnetic"}, "notes_on_the_results": {"notes": ["Electrons: 3.85 mₑ in the ab plane and 87 along c, with a harmonic mean of 5.66. Their density-of-states mass, with all bands and valleys, is 8.57 mₑ. At the edge's own wavevector, the next band of its spin lies 0.10 eV higher. Among the states within 0.1 eV of the edge, that vertical distance falls to about 0.01 eV.", "The gap of these bands, 0.53 eV, is well under HSE06's, 1.06, so their edges may be other states than the real ones, or have other shapes.", "The magnetic cell is twice as large as the crystal's primitive cell. That folds the bands, so the next band can be the same one, brought from another wavevector.", "The remaining notes are on the crystal's structure and ground state.", "In its magnetic order, a distortion strains the crystal by up to 1.9% and shifts atoms by up to 0.05 Å, which is averaged out in the structure that is given.", "Without a U, the gap in r²SCAN of a compound with moments on an open d shell can be several times too narrow."], "on_the_method": {"known_error": "We have no test on magnets or on bands as narrow as its electrons' and holes', whose masses depend strongly on the functional, and whose real carriers often hop as small polarons."}}, "run_times": {"this_property": ["r²SCAN single point with band energies, 6 runs (30 atoms, 72 k-points, spin-polarised): from 10 s (bands at 2 k-points) to 4.6 min (bands at 320 k-points) on 16 vCPUs, summing to 14 min.", "BoltzTraP2, band interpolation and Boltzmann transport (30 atoms, 10 bands, 498 irreducible k-points): 6 s on 4 vCPUs (Intel Xeon).", "Together these used 3.7 vCPU-hours."]}}